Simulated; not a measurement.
{"formula": "CaEu3Nb2O9", "space_group": "P-3m1", "property": "effective masses", "method": {"name": "r²SCAN without spin–orbit coupling or phonons, as the bare bands' conductivity masses, averaged over each edge's carriers at 300 K", "program": "The DFT code and BoltzTraP2 26.3.1", "known_error": "We have no test on magnets or on bands as narrow as its holes', whose masses depend strongly on the functional, and whose real carriers often hop as small polarons."}, "notes": ["A carrier's mass is the harmonic mean over directions.", "The distance to the next band is the least at one k-point, among the states within 0.1 eV of the edge.", "A density-of-states mass is that of one band with both spins which would hold as many carriers.", "Spin–orbit coupling on its heavy atoms can change the masses markedly.", "The moments are held in their order, which a real crystal may have lost at 300 K. Another order, even of nearly the same energy, can halve or double a heavy mass.", "Values are capped at 50 mₑ. A heavier mass is only rough, and the interpolation's noise can make it far too light.", "r²SCAN puts europium's filled 4f states too high, so the holes here may be theirs where a real crystal's aren't.", "The remaining notes are on the crystal's structure and ground state.", "r²SCAN can make the volume of a compound of divalent Eu 5% too small.", "r²SCAN puts europium's filled 4f states too high, so the real gap may be much wider than r²SCAN's.", "r²SCAN can choose the wrong magnetic order, or give one to a crystal that really has none."], "caution": "Some of these results are doubtful; see the notes after them.", "values": {"electron_mass_mₑ": 0.98, "electron_masses_by_direction_mₑ": {"in the ab plane": 0.88, "along c": 1.3}, "electron_density_of_states_mass_mₑ": 0.74, "effective_density_of_conduction_states_at_300_K_per_cm3": 1.6e+19, "conduction_bottom_at": "Γ", "distance_to_the_next_conduction_band_of_its_spin_eV": 0.04, "distance_to_the_conduction_bottom_of_the_other_spin_eV": 0.11, "hole_mass_mₑ": "over 50", "hole_masses_by_direction_mₑ": {"in the ab plane": 47, "along c": "over 50"}, "hole_density_of_states_mass_mₑ": 32, "effective_density_of_valence_states_at_300_K_per_cm3": 4.6e+21, "valence_top_at": "M", "distance_to_the_next_valence_band_of_its_spin_eV": 0.0, "distance_to_the_valence_top_of_the_other_spin_eV": "over 3"}, "structure": {"cell": {"a": 5.745, "c": 7.462}, "sites": [["Ca", "1a", 0, 0, 0], ["Eu", "1b", 0, 0, 0.5], ["Eu", "2d", "1/3", "2/3", 0.228], ["Nb", "2d", "1/3", "2/3", 0.6772], ["O", "3f", 0.5, 0, 0.5], ["O", "6i", 0.1686, 0.8314, 0.8009]], "relaxed_in": "r²SCAN", "starting_structure": "a guess, made by putting other elements into another crystal's structure, and relaxing or resizing it with learned potentials"}, "ground_state": {"method": "r²SCAN", "program": "dft", "energy_above_hull_meV_per_atom": 66, "magnetic_order": "ferromagnetic", "kind_of_order_is_decided_in_this_method": false}, "notes_on_the_results": {"notes": ["The valence band comes within 0.02 eV of its top at Γ too.", "Holes, whose edge lies at M: 46.9 mₑ in the ab plane and 1300 along c, with a harmonic mean of 69. Their band comes within 0.02 eV of that edge at Γ, where the gap counts as direct. Their density-of-states mass, that of one band with both spins which would hold as many carriers as all their valleys do, is 32.1 mₑ. At the edge's own wavevector, the next band of its spin lies 0.06 eV lower. Among the states within 0.1 eV of the edge, that vertical distance falls to zero. The other spin's edge lies about 3.43 eV lower.", "The gap of these bands, 0.16 eV, is well under HSE06's, 1.72, so their edges may be other states than the real ones, or have other shapes.", "The remaining notes are on the crystal's structure and ground state.", "Going by its formulas, the lowest mixture of competing phases holds more trivalent Eu than the crystal does. r²SCAN binds that ion too weakly, and so puts the crystal too low against that mixture.", "The magnetic order is undecided, since the lowest states are too close to rank with confidence."]}, "run_times": {"this_property": ["r²SCAN single point with band energies, 5 runs (15 atoms, 288 k-points, spin-polarised): from 18 s (bands at 38 k-points) to 53 s (bands at 320 k-points) on 16 vCPUs, summing to 3.2 min.", "BoltzTraP2, band interpolation and Boltzmann transport (15 atoms, 27 bands, 385 irreducible k-points): 16 s on 4 vCPUs (Intel Xeon).", "Together these used 52 vCPU-minutes."]}}